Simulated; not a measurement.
{"formula": "Zr3RhPt2Al3", "space_group": "P-62m", "property": "phonon-limited electrical resistivity", "method": {"name": "An attempt at harmonic phonons and their coupling to the electrons by linear response in PBEsol, with spin–orbit coupling", "program": "dft", "known_error": "In our tests on 16 heavy metals it gave 0.6 to 1.3 times the measured resistivities, and typically 0.85 times."}, "notes": ["The second relaxation has no spin–orbit coupling.", "It's in PBEsol since we don't run r²SCAN's linear response with spin–orbit coupling."], "values": {"resistivity_300K_microohm_cm": null}, "structure": {"cell": {"a": 7.042, "c": 3.685}, "sites": [["Zr", "3f", 0.4061, 0, 0], ["Rh", "1a", 0, 0, 0], ["Pt", "2d", "1/3", "2/3", 0.5], ["Al", "3g", 0.7501, 0, 0.5]], "relaxed_in": "r²SCAN", "starting_structure": "a calculated one from the Open Quantum Materials Database"}, "ground_state": {"method": "r²SCAN", "program": "dft", "energy_above_hull_meV_per_atom": 0, "magnetic_order": "none"}, "notes_on_the_results": {"notes": ["No value is given. In PBEsol it has an imaginary harmonic phonon, of 7.6i meV at q = (0.5, 0, 0.5) in the reciprocal axes of the cell that is given. The crystal may distort, or be held by its atoms' own motion, or the functional may be wrong. In that phonon, Al has 52% of the atoms' mean square displacement and Rh 43%. That displacement is 54% in the plane of a and b and 46% along c. Of the mean square motion between Al and its nearest neighbours (Rh and Pt), 10% is along the bonds and the rest across them. For the linear response, the crystal was first relaxed again in PBEsol, where its volume is 1.9% smaller and its cell's proportions change by 2%."]}, "run_times": {"this_property": ["PBEsol single point, 2 runs (9 atoms): 7 s (96 k-points) and 13 s (686 k-points) on 4 vCPUs (Intel Xeon).", "PBEsol relaxation (9 atoms, 270 k-points, 5 steps): 45 s on 4 vCPUs (Intel Xeon).", "PBEsol+SOC DFPT electron–phonon coupling with its ground state, Boltzmann resistivity and Eliashberg equations, stopped early after an imaginary phonon (9 atoms, 128 k-points, 16-point q-mesh): 6.9 min on 60 vCPUs (Intel Xeon).", "Together these used 6.9 vCPU-hours."]}}